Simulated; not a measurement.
{"material": "GaN with Zn on 4.17% of the cation sites and Zr on 4.17% of the cation sites, stress-free", "wanted": "its permittivity, stiffness and piezoelectric constants", "series": ["Wurtzites with 2 Zn on cation sites and 2 Zr on cation sites, in a cell of 48 formula units, stress-free: the host changes", "GaN with 2 X on cation sites and 2 Zr on cation sites, in a cell of 48 formula units, stress-free: the element X changes", "GaN with 2 Zn on cation sites and 2 X on cation sites, in a cell of 48 formula units, stress-free: the element X changes", "GaN with n Zn on cation sites and n Zr on cation sites, in a cell of 48 formula units, stress-free: the number n changes"], "method": "Plane-wave PAW DFT in our DFT code, at 0 K, in a neutral periodic cell of 48 formula units, Ga44Zn2Zr2N48, with a smooth cutoff centred at 570 eV (510 in HSE06). Structures were searched with the learned potential PET-MAD, and relaxed on the forces of r²SCAN+rVV10. The cations are in one fixed quasi-random arrangement. The cell's a and c are relaxed, and it keeps its hexagonal shape. Values in r²SCAN, PBEsol, LDA and HSE06 are each relaxed again in that functional, on its own lattice. Gaps are between the last filled and the first empty level on four k-points that include Γ, after a search for lower electronic states. Optical permittivities and Born charges are by perturbation theory, on k-points that our DFT code refines. The ions' harmonic response, the stiffness and the Berry phases are by finite differences on a shifted 2×2×2 k-mesh, and in HSE06 on those four points.", "definitions": "Permittivities are relative and at fixed strain, stiffnesses are at fixed field, and piezoelectric constants are the proper ones. All are those of one domain, with no part from moving walls, hopping defects or a change of phase. Axis 3 is c, from a cation to the anion that it bonds along c, and the tensors are averaged about it. d33f = e33/C33 and e31f = e31 − e33·C13/C33 are a clamped film's, kt² = e33²/(e33² + ε₀·ε33·C33), and the sound speed is the longitudinal one at open circuit. The effective polar frequency is that at which one vibration with all the Born charges' strength would give the ions' part of the permittivity. The shifts are means along axis 3, for a field or a strain along it, and linearity is tested only there. Coordinations are Hoppe's effective ones.", "known_errors": ["Mean errors of r²SCAN+rVV10 against measurements at room temperature, with marks that were set beforehand: undoped wurtzites' stiffness, 5% on 15 values (mark 10%); undoped wurtzites' piezoelectric constants, 17% on 6 values (mark 20%); undoped wurtzites' static permittivity, 8% on 5 values (mark 15%); d33 in wurtzite alloys other than AlScN, 57% on 4 values (mark 30%), which misses; their gain in d33, 37% on 6 changes with doping (mark 50%); wurtzites' optical permittivity, 12% on 11 values (mark 10%) and 37% on 5 changes with doping (mark 50%), which misses.", "For GaN alone, the sizes were off by these amounts: static permittivity +0 to +1% (2 values); stiffness −2 to +5% (5 values); optical permittivity +1% (1 value).", "Most alloys' measured values are films' or resonators', and laboratories differ by up to about half, so that error may not all be the method's. Strained films, GaN's piezoelectric constants and hosts other than AlN, GaN and ZnO weren't checked against measurements.", "Against denser k-meshes, in three alloys, the semilocal permittivities, stiffnesses and e33 moved by 0.2% at most, and the shears' e by under 2%.", "In 8 polar cells VASP, along our DFT code's patterns of shifts, differed on average by 12.6% in the ions' part of ε33, 1.2% in e33 and 0.3% in C33.", "In 12 nitride alloys, the standard deviation between two or three quasi-random arrangements was 0 to 8% in e33, 1 to 12% in d33f and 0 to 5% in ε33."], "phases": {"wurtzite": {"static_permittivity_33": {"r²SCAN+rVV10": 11.23, "r²SCAN": 11.33, "PBEsol": 11.92, "LDA": 11.44, "HSE06": 10.97}, "static_permittivity_11": {"r²SCAN+rVV10": 9.94, "r²SCAN": 10.01, "PBEsol": 10.53, "LDA": 10.14, "HSE06": 9.64}, "optical_permittivity_33": {"r²SCAN+rVV10": 5.73, "r²SCAN": 5.72, "PBEsol": 6.25, "LDA": 6.06, "HSE06": 5.37}, "optical_permittivity_11": {"r²SCAN+rVV10": 5.54, "r²SCAN": 5.53, "PBEsol": 6.03, "LDA": 5.85, "HSE06": 5.21}, "e33_C_per_m2": {"r²SCAN+rVV10": 0.92, "r²SCAN": 0.85, "PBEsol": 0.87, "LDA": 0.94, "HSE06": 0.89}, "e31_C_per_m2": {"r²SCAN+rVV10": -0.46, "r²SCAN": -0.42, "PBEsol": -0.44, "LDA": -0.48, "HSE06": -0.43}, "e15_C_per_m2": {"r²SCAN+rVV10": -0.31, "r²SCAN": -0.28, "PBEsol": -0.29, "LDA": -0.32, "HSE06": -0.29}, "d33_pm_per_V": {"r²SCAN+rVV10": 3.4, "r²SCAN": 3.2, "PBEsol": 3.5, "LDA": 3.5, "HSE06": 3.3}, "d31_pm_per_V": {"r²SCAN+rVV10": -1.7, "r²SCAN": -1.6, "PBEsol": -1.7, "LDA": -1.8, "HSE06": -1.6}, "d15_pm_per_V": {"r²SCAN+rVV10": -3.4, "r²SCAN": -3.1, "PBEsol": -3.4, "LDA": -3.6, "HSE06": -3.1}, "d33f_pm_per_V": {"r²SCAN+rVV10": 2.47, "r²SCAN": 2.31, "PBEsol": 2.49, "LDA": 2.52, "HSE06": 2.43}, "e31f_C_per_m2": {"r²SCAN+rVV10": -0.71, "r²SCAN": -0.65, "PBEsol": -0.69, "LDA": -0.75, "HSE06": -0.68}, "thickness_coupling_kt2_percent": {"r²SCAN+rVV10": 2.2, "r²SCAN": 1.9, "PBEsol": 2.0, "LDA": 2.3, "HSE06": 2.2}, "C33_GPa": {"r²SCAN+rVV10": 370, "r²SCAN": 366, "PBEsol": 350, "LDA": 374, "HSE06": 368}, "C11_GPa": {"r²SCAN+rVV10": 344, "r²SCAN": 341, "PBEsol": 325, "LDA": 346, "HSE06": 347}, "C12_GPa": {"r²SCAN+rVV10": 138, "r²SCAN": 133, "PBEsol": 129, "LDA": 140, "HSE06": 134}, "C13_GPa": {"r²SCAN+rVV10": 105, "r²SCAN": 101, "PBEsol": 99, "LDA": 108, "HSE06": 103}, "C44_GPa": {"r²SCAN+rVV10": 90, "r²SCAN": 91, "PBEsol": 85, "LDA": 89, "HSE06": 94}, "sound_speed_along_c_km_per_s": {"r²SCAN+rVV10": 7.88, "r²SCAN": 7.85, "PBEsol": 7.67, "LDA": 7.84, "HSE06": 7.87}, "gap_eV": {"r²SCAN+rVV10": 2.22, "r²SCAN": 2.21, "PBEsol": 1.76, "LDA": 1.98, "HSE06": 3.1}, "lattice_constants_A": {"r²SCAN+rVV10": [3.198, 5.189], "r²SCAN": [3.205, 5.2], "PBEsol": [3.203, 5.199], "LDA": [3.173, 5.154], "HSE06": [3.207, 5.193]}, "what_explains_them_in_r²SCAN+rVV10": {"c_over_a": 1.623, "mean_u": 0.3776, "least_and_most_buckling_of_a_column_A": [0.56, 0.66], "volume_per_cation_site_A3": 22.99, "density_g_per_cm3": 6.101, "by_element": {"Ga": {"coordination": 4.0, "bond_A": 1.946, "bader_charge_e": 1.66, "born_charge_11_33_e": [2.66, 2.79], "shift_against_N_pm_per_MV_per_cm": 0.24, "shift_against_N_pm_per_percent_of_strain": 0.84}, "Zn": {"coordination": 4.0, "bond_A": 2.025, "bader_charge_e": 1.11, "born_charge_11_33_e": [1.9, 1.99], "shift_against_N_pm_per_MV_per_cm": 0.25, "shift_against_N_pm_per_percent_of_strain": 1.22}, "Zr": {"coordination": 4.0, "bond_A": 2.056, "bader_charge_e": 2.31, "born_charge_11_33_e": [3.7, 4.27], "shift_against_N_pm_per_MV_per_cm": 0.36, "shift_against_N_pm_per_percent_of_strain": 2.27}, "N": {"coordination": 4.0, "bond_A": 1.953, "bader_charge_e": -1.67, "born_charge_11_33_e": [-2.67, -2.82]}}, "effective_polar_frequency_11_33_per_cm": [546, 516], "ions'_part_of_the_permittivity_33": {"linear": 5.5, "between fields of ±1 MV/cm": 5.5}, "with_the_ions_clamped": {"e33_C_per_m2": -0.9, "C33_GPa": 446}, "ions'_part_of_e33_C_per_m2": {"linear": 1.82, "between strains of ±0.5%": 1.82}}}}, "changes": {"from": "GaN, stress-free", "the wurtzite phase's static permittivity along c": {"r²SCAN+rVV10": 0.69, "r²SCAN": 0.7, "PBEsol": 0.73, "LDA": 0.74, "HSE06": 0.69, "methods_agree_on_the_sign": "yes"}, "the wurtzite phase's e33, in C/m²": {"r²SCAN+rVV10": 0.13, "r²SCAN": 0.12, "PBEsol": 0.12, "LDA": 0.13, "HSE06": 0.12, "methods_agree_on_the_sign": "yes"}, "the wurtzite phase's d33 with its plane clamped, in pm/V": {"r²SCAN+rVV10": 0.51, "r²SCAN": 0.49, "PBEsol": 0.53, "LDA": 0.54, "HSE06": 0.51, "methods_agree_on_the_sign": "yes"}, "the wurtzite phase's thickness coupling kt², in %": {"r²SCAN+rVV10": 0.6, "r²SCAN": 0.5, "PBEsol": 0.5, "LDA": 0.6, "HSE06": 0.6, "methods_agree_on_the_sign": "yes"}, "the wurtzite phase's C33, in GPa": {"r²SCAN+rVV10": -34, "r²SCAN": -33, "PBEsol": -32, "LDA": -35, "HSE06": -33, "methods_agree_on_the_sign": "yes"}}, "r²SCAN+rVV10_structure_of_the_wurtzite_phase": {"cell_A": [[9.595, 0.0, 0.0], [0.0, 11.079, 0.0], [0.0, 0.0, 10.379]], "fractional_positions": {"Ga": "0.0004 0.0010 0.9995; 0.1668 0.2493 0.9990; 0.0012 0.1664 0.2502; 0.1631 0.4145 0.2466; 0.0008 0.9995 0.5003; 0.1655 0.2448 0.5008; 0.9999 0.1668 0.7495; 0.1647 0.4155 0.7533; 0.9989 0.5001 0.9995; 0.1654 0.7511 0.9995; 0.0045 0.6666 0.2517; 0.1661 0.9181 0.2513; 0.9957 0.4993 0.5023; 0.1635 0.7563 0.5014; 0.0005 0.6662 0.7495; 0.1672 0.9186 0.7505; 0.3325 0.0011 0.9990; 0.4994 0.2492 0.9987; 0.3319 0.1668 0.2513; 0.5014 0.4090 0.2463; 0.5019 0.2428 0.5013; 0.3345 0.1653 0.7490; 0.3340 0.4994 0.0012; 0.4970 0.7528 0.9949; 0.3286 0.6703 0.2476; 0.4973 0.9228 0.2518; 0.5004 0.7578 0.5045; 0.3314 0.6690 0.7524; 0.4986 0.9196 0.7498; 0.6668 0.0006 0.9994; 0.8333 0.2488 0.9990; 0.6675 0.1652 0.2498; 0.8367 0.4113 0.2506; 0.6674 0.9992 0.5003; 0.8335 0.2480 0.5007; 0.6653 0.1665 0.7490; 0.8326 0.4159 0.7500; 0.6658 0.4958 0.9948; 0.8368 0.7524 0.9952; 0.8366 0.9220 0.2512; 0.6725 0.4968 0.5059; 0.8360 0.7520 0.5040; 0.6671 0.6661 0.7508; 0.8338 0.9184 0.7497", "Zn": "0.3326 0.0013 0.5013; 0.5011 0.4138 0.7529", "Zr": "0.3344 0.4985 0.4972; 0.6668 0.6674 0.2459", "N": "0.0011 0.0019 0.1873; 0.1658 0.2500 0.1869; 0.9989 0.1653 0.4382; 0.1560 0.4124 0.4354; 0.9999 0.0007 0.6887; 0.1664 0.2505 0.6891; 0.0000 0.1669 0.9378; 0.1661 0.4171 0.9414; 0.9985 0.5009 0.1883; 0.1652 0.7510 0.1874; 0.9996 0.6653 0.4399; 0.1602 0.9158 0.4358; 0.9997 0.4995 0.6897; 0.1653 0.7514 0.6893; 0.0005 0.6661 0.9378; 0.1656 0.9166 0.9398; 0.3314 0.0014 0.1877; 0.5002 0.2453 0.1875; 0.3328 0.1740 0.4357; 0.5129 0.4112 0.4349; 0.3321 0.9993 0.6954; 0.5000 0.2439 0.6862; 0.3327 0.1672 0.9387; 0.4982 0.4160 0.9469; 0.3336 0.5003 0.1952; 0.4909 0.7557 0.1843; 0.3336 0.6766 0.4364; 0.5068 0.9161 0.4361; 0.3258 0.5039 0.6919; 0.4997 0.7504 0.6917; 0.3318 0.6667 0.9404; 0.5004 0.9182 0.9389; 0.6676 0.9991 0.1876; 0.8345 0.2477 0.1878; 0.6695 0.1644 0.4373; 0.8344 0.4147 0.4381; 0.6676 0.9990 0.6886; 0.8332 0.2497 0.6885; 0.6669 0.1665 0.9381; 0.8342 0.4156 0.9384; 0.6690 0.4909 0.1859; 0.8435 0.7555 0.1855; 0.6669 0.6659 0.4447; 0.8340 0.9159 0.4388; 0.6722 0.5028 0.6897; 0.8341 0.7512 0.6911; 0.6669 0.6669 0.9436; 0.8338 0.9180 0.9380"}}, "run_times": ["one phase's search with PET-MAD, and its r²SCAN+rVV10 relaxations in our DFT code (96 atoms): 121 s on 4 vCPUs (AMD EPYC).", "one phase's search with PET-MAD, and its r²SCAN+rVV10 relaxations in our DFT code (96 atoms): 100 s on 8 vCPUs (AMD EPYC).", "r²SCAN+rVV10 relaxations and responses to fields and strains, for 1 phase, in our DFT code (96 atoms): 133 s on one H200.", "the phases relaxed again in r²SCAN, in our DFT code, with steps from PET-MAD (96 atoms): 64 s on 4 vCPUs (AMD EPYC).", "r²SCAN relaxations and responses to fields and strains, for 1 phase, in our DFT code (96 atoms): 83 s on one H200.", "the phases relaxed again in PBEsol, in our DFT code, with steps from PET-MAD (96 atoms): 37 s on 4 vCPUs (AMD EPYC).", "PBEsol relaxations and responses to fields and strains, for 1 phase, in our DFT code (96 atoms): 68 s on one H200.", "the phases relaxed again in LDA, in our DFT code, with steps from PET-MAD (96 atoms): 49 s on 4 vCPUs (AMD EPYC).", "LDA relaxations and responses to fields and strains, for 1 phase, in our DFT code (96 atoms): 65 s on one H200.", "HSE06 relaxations and responses to fields and strains, for 1 phase, in our DFT code (96 atoms): 197 s on one H200."]}